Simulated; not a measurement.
{"formula": "Y2(CN2)3", "space_group": "C2/m", "property": "point defect", "of": {"defect": "Si on N's site", "site": ["N", "4i", 0.31, 0, 0.6682]}, "method": {"name": "HSE06 supercell at one k-point, with the atoms held where r²SCAN left them after a search in PBEsol, and corrected for its size", "program": "VASP 6.6.1, with our DFT code for the band gap and the permittivities, and pydefect 0.10.1 for the correction", "known_error": "Only two deep acceptors' levels were checked, which were 0.06 and 0.13 eV deeper than measured."}, "notes": ["The remaining notes are on the crystal's structure and ground state.", "The gap in r²SCAN is typically 20 to 30% too narrow, by our tests."], "caution": "Some of these results are doubtful; see the notes after them.", "structure": {"cell": {"a": 14.299, "b": 3.779, "c": 5.22, "beta": 95.95}, "sites": [["Y", "4i", 0.1342, 0, 0.5704], ["C", "2a", 0, 0, 0], ["C", "4i", 0.3284, 0, 0.9057], ["N", "4i", 0.0118, 0, 0.2354], ["N", "4i", 0.31, 0, 0.6682], ["N", "4i", 0.3434, 0, 0.1377]], "relaxed_in": "r²SCAN", "starting_structure": "a calculated one from the Materials Cloud three-dimensional crystals database, as copied in the data set Massive Atomic Diversity"}, "values": {"host_band_gap_eV": 3.57, "stable_charges": [3, 2, 1, -1], "further_charges_may_be_stable": true, "transition_levels": [{"charges": "+3/+2", "above_valence_band_eV": 1.79, "below_conduction_band_eV": 1.78}, {"charges": "+2/+1", "above_valence_band_eV": 1.89, "below_conduction_band_eV": 1.68}, {"charges": "+1/-1", "above_valence_band_eV": 2.34, "below_conduction_band_eV": 1.22}]}, "ground_state": {"method": "r²SCAN", "program": "our DFT code", "energy_above_hull_meV_per_atom": 0, "magnetic_order": "none"}, "notes_on_the_results": {"notes": ["Charges from +3 to −1 were calculated, in a supercell of 66 atoms whose images lie 10.1 Å apart. There, at one mean-value k-point, away from Γ, VASP relaxed 16 defect structures with PBEsol, and then, with r²SCAN, the best at each charge that the defect held. A relaxation stops, often at its first step in the second functional, once it is predicted to gain under 4 meV more in the first or 8 meV in the second, and that gain is counted. One that runs out of steps may have up to 50 meV left. The size correction (after Kumagai and Oba) uses a static permittivity of 7.9 to 15.9 by axis. Of three sites it is on the one that is lowest at a charge of −1, by 0.24 and 0.47 eV in PBEsol. Its other charges were started only there, and on another site its levels may differ.", "VASP then ran HSE06 on five of the defect's structures and on the perfect cell, with the atoms held. Those are the states that were stable in r²SCAN or might become so, and the hybrid hasn't tested any other charge. The valence-band top is the perfect cell's highest level, moved by r²SCAN's step from its k-point to the true top, and the gap of 3.6 eV is HSE06's by our DFT code.", "As the Fermi level rises through the gap, the defect's charge goes from +3 to +2, then +1, then −1. (+3/+2) lies 1.79 eV above the valence-band top and 1.78 eV below the conduction-band bottom. (+2/+1) lies 1.89 eV above the valence-band top and 1.68 eV below the conduction-band bottom. (+1/−1) lies 2.34 eV above the valence-band top and 1.22 eV below the conduction-band bottom. It takes more than one electron at once (negative U), and there the charge 0 lies 0.25 eV higher.", "Counting from the valence-band top, the study from r²SCAN's energies, in the same gap, has (+3/+2) at 1.62 eV; (+2/+1) at 1.82 eV; (+1/−1) at 2.11 eV.", "At a charge of −1, it has 1 C at 1.74 Å, where N had 1 C at 1.24 Å, and lies 1.3 Å off the site, and one N atom has moved 2.2 Å away from the defect's site. At a charge of +1, it has 1 C at 1.80 Å and 2 N at 2.08 to 2.11 Å, where N had 1 C at 1.24 Å, and lies 2.3 Å off the site, and one C atom has moved 1.1 Å away from the defect's site. At a charge of +2, with one unpaired electron and 43% of the atoms' spin on one N and one Si, it has 1 C at 1.82 Å and 3 N at 2.00 Å, where N had 1 C at 1.24 Å, and lies 2.5 Å off the site, and one C atom has moved 1.0 Å away from the defect's site. At a charge of +3, it has 1 C at 1.85 Å and 3 N at 1.85 to 1.97 Å, where N had 1 C at 1.24 Å, and lies 2.5 Å off the site, and one C atom has moved 1.1 Å away from the defect's site.", "At a charge of +3, HSE06 leaves a force of 0.9 eV/Å, net of any in the perfect cell, on an atom, so that state might gain up to some tenths of an eV by relaxing.", "No charge more positive than +3 was calculated, though it may reach one, so a level may be missing. At a charge of +1, +2 and +3 it has moved so far that it is really an interstitial beside a vacancy. Only the nearest neighbours are listed, so longer bonds may be left out.", "The charge +2 is stable by only 0.05 eV, which is within this method's error, so it may not be stable at all. HSE06 often makes so wide a gap too narrow, by a few tenths of an eV or, in the widest, by over 2 eV, so levels may lie further from one edge or both than is given, and one just inside the true gap may be missed."]}, "run_times": {"this_property": ["Our DFT code, r²SCAN single point (11 atoms, 72 k-points): 6 s on 4 vCPUs (Intel Xeon).", "Our DFT code, HSE06 single point with band energies (11 atoms, 72 k-points, bands at 3 k-points): 37 s on 16 vCPUs (AMD EPYC).", "Our DFT code, r²SCAN single point with band energies (11 atoms, 162 k-points, bands at 4 k-points): 8 s on 4 vCPUs (AMD EPYC).", "Our DFT code, r²SCAN DFPT Γ-point phonons, permittivity and Born charges with their ground state (11 atoms, 135 k-points, further k-points of its own for the field's response): 19 s on 16 vCPUs (AMD EPYC).", "pydefect, finite-size charge corrections, 22 runs: 1 to 3 s each on 4 vCPUs, summing to 44 s.", "Its runs, timed or not, include those on the perfect crystal, and the semilocal search for the defect's structures."]}}